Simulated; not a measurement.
{"formula": "C28H22N2O18Sm2", "space_group": "P-1", "property": "point defect", "of": {"defect": "N vacancy"}, "method": {"name": "r²SCAN+rVV10 supercell at one k-point, searched from several starting structures in PBEsol, corrected for its size, and set against HSE06's band edges", "program": "VASP 6.6.1, with our DFT code for the band edges and the permittivity, and pydefect 0.10.1 for the correction", "known_error": "Seven anion vacancies' levels were 0.6 eV from measured ones on average; formation energies were 0.5 eV off for Schottky and Frenkel pairs, nearly all in halides, and a like calculation of neutral oxygen vacancies was 0.8 eV off."}, "notes": ["Charges from +3 to −1 were calculated, in a supercell of 144 atoms whose images lie 10.7 Å apart. There, at one mean-value k-point, away from Γ, VASP relaxed 15 defect structures with PBEsol, and then, with r²SCAN+rVV10, the best at each charge that the defect held. A relaxation stops, often at its first step in the second functional, once it is predicted to gain under 4 meV more in the first or 8 meV in the second, and that gain is counted. One that runs out of steps may have up to 50 meV left. The size correction (after Kumagai and Oba) uses a static permittivity of 4.2 to 5.8 by axis.", "Only the nearest neighbours are listed, so longer bonds may be left out.", "The remaining notes are on the crystal's structure and ground state.", "Sm is calculated as trivalent, with its 4f electrons held in the core, so their moment and levels are left out. Its PAW file is pslibrary's, regenerated with an added f projector that was set by agreement with VASP.", "Sm's empty 4f level may really lie below the conduction band, and narrow the gap.", "The gap in r²SCAN+rVV10 is usually too narrow, unless a real 4f level lies inside it."], "caution": "Some of these results are doubtful; see the notes after them.", "structure": {"cell": {"a": 7.218, "b": 8.42, "c": 11.875, "alpha": 74.45, "beta": 87.19, "gamma": 85.75}, "sites": [["N", "2i", 0.0102, 0.2074, 0.0659], ["H", "2i", 0.0885, 0.1143, 0.5622], ["H", "2i", 0.062, 0.1008, 0.3551], ["H", "2i", 0.1059, 0.3753, 0.8492], ["H", "2i", 0.0941, 0.305, 0.5313], ["H", "2i", 0.1387, 0.7251, 0.7969], ["H", "2i", 0.1827, 0.1319, 0.9399], ["H", "2i", 0.2072, 0.1582, 0.7176], ["H", "2i", 0.3635, 0.7515, 0.9133], ["H", "2i", 0.3937, 0.9537, 0.0837], ["H", "2i", 0.4152, 0.1343, 0.7429], ["H", "2i", 0.4283, 0.385, 0.9261], ["Sm", "2i", 0.3007, 0.6888, 0.496], ["C", "2i", 0.0217, 0.8007, 0.8186], ["C", "2i", 0.0424, 0.6273, 0.1324], ["C", "2i", 0.073, 0.4833, 0.3416], ["C", "2i", 0.0903, 0.1015, 0.2648], ["C", "2i", 0.1145, 0.7014, 0.0218], ["C", "2i", 0.1618, 0.1215, 0.0326], ["C", "2i", 0.1603, 0.5584, 0.2243], ["C", "2i", 0.2401, 0.9983, 0.235], ["C", "2i", 0.2774, 0.0229, 0.1128], ["C", "2i", 0.3058, 0.6946, -0.0004], ["C", "2i", 0.3535, 0.5572, 0.2048], ["C", "2i", 0.4066, 0.0429, 0.5148], ["C", "2i", 0.4228, 0.62, 0.0911], ["C", "2i", 0.4885, 0.4799, 0.3], ["O", "2i", 0.0178, 0.2132, 0.5733], ["O", "2i", 0.0844, 0.5714, 0.655], ["O", "2i", 0.164, 0.478, 0.4311], ["O", "2i", 0.2652, 0.9584, 0.5345], ["O", "2i", 0.2924, 0.1203, 0.7811], ["O", "2i", 0.335, 0.89, 0.3094], ["O", "2i", 0.4071, 0.1898, 0.517], ["O", "2i", 0.4284, 0.6546, 0.7011], ["O", "2i", 0.4819, 0.4464, 0.6218]], "relaxed_in": "r²SCAN+rVV10", "starting_structure": "a measured one from the Crystallography Open Database"}, "values": {"stable_charges": null, "transition_levels": null, "formation_energy_with_fermi_level_at_valence_band_top_eV": null, "formation_energy_with_fermi_level_in_mid_gap_eV": null}, "ground_state": {"method": "r²SCAN+rVV10", "program": "our DFT code", "energy_above_hull_meV_per_atom": 171, "magnetic_order_without_4f_moments": "none"}, "notes_on_the_results": {"notes": ["The band edges are HSE06's, by our DFT code, 4.1 eV apart. Aligned by the mean electrostatic potential, HSE06's valence-band top lies 0.39 eV below r²SCAN+rVV10's, and its conduction-band bottom 0.37 eV above r²SCAN+rVV10's, whose gap is 3.30 eV with the supercell's settings. The 4f electrons of Sm are held in the core, so any band edge, level or trapping that they would bring is left out. Unless it is said below, a deep level stays put while those edges move, so its depth changes by that edge's shift.", "The defect's levels aren't settled, since at a charge of +2 and +1 a run didn't finish or didn't settle.", "The study goes on without counting those runs of the defect, so none of the numbers below is settled. That leaves no calculated state at a charge of +2, though one there may be stable. It may lie far lower, so any formation energy below may be far too high, and any charge beyond those that were calculated is a guess. As the Fermi level rises through the gap, the defect's charge goes from 0 to −1. (0/−1) lies 2.35 eV above the valence-band top and 1.71 eV below the conduction-band bottom.", "At a charge of 0, with one unpaired electron and 54% of the atoms' spin on one C, one H atom nearby moves 2.5 Å, into the empty site, and then has 1 C at 1.11 Å, while one other H atom moves 1.5 Å towards the site, and 3 atoms have between them formed 2 C–C bonds of 1.51 Å. At a charge of −1, one H atom nearby moves 2.3 Å, into the empty site, and then has 1 C at 1.11 Å, while one other H atom moves 1.3 Å towards the site, and 3 atoms have between them formed 2 C–C bonds of 1.49 to 1.52 Å.", "Formation energy, not settled: 1.77 eV with the Fermi level in mid-gap (1.77 eV at the valence-band top and 0.06 eV at the conduction-band bottom), with a chemical potential, counted from the element at 0 K, of −0.46 eV for N, in equilibrium with elemental C, solid H₂O from the Materials Project, solid (NH₄)₄(CO₃)(HCO₃)₂·H₂O from the Materials Project and solid NH₄HCO₃ from the Materials Project. By these energies the crystal can't form from H₂, N₂ and O₂ at 1000 K and 1 bar (−0.71 eV for H, −1.03 eV for N and −1.10 eV for O), so, of the growths that its competing phases allow, the one that needs the least of those gases is taken, whether or not it is the best. These energies put the crystal 171 meV per atom above its competing phases of other formulas, so it is taken as level with them, which narrows the chemical potentials' range or fixes them.", "At a charge of −1 the defect can capture a hole from the valence-band top, which frees 2.35 eV. Its luminescence isn't settled, since its levels aren't, so these numbers are only for information. The atoms then move, by 3.5 amu^½ Å in mass-weighted distance, and give 0.78 eV to phonons, so the emission peaks at 1.57 eV. Of that relaxation, 0.22 eV is the correction for the cell's size, mostly for the ions' polarisation beyond it. The motion and its forces are only those within the cell. By the forces that set off that motion, the phonons' mean energy is 116 meV, and so the Huang–Rhys factor is 6.8. That makes the band 0.71 eV wide at half its height in the cold, and 0.72 eV at 300 K. The two states' parabolas cross 0.78 eV up, which is the classical barrier to capture without light. Any error in HSE06's gap passes into these energies.", "At a charge of +2 and +1 at least one starting structure didn't settle, or rearranged the whole cell, and is left out."]}, "run_times": {"this_property": ["Our DFT code, r²SCAN single point, 2 runs (72 atoms): 28 s (18 k-points) and 67 s (72 k-points) on 16 vCPUs (Intel Xeon).", "Our DFT code, r²SCAN single point with band energies, 4 runs (72 atoms): from 26 s (18 k-points, bands at 15 k-points) to 76 s (18 k-points, bands at 96 k-points) on 16 vCPUs (Intel Xeon), summing to 3.5 min.", "Our DFT code, HSE06 single point with band energies (72 atoms, 12 k-points, bands at 4 k-points): 6.2 min on 32 vCPUs (Intel Xeon).", "Our DFT code, r²SCAN DFPT Γ-point phonons, permittivity and Born charges with their ground state (72 atoms, 18 k-points, 144-point k-mesh for the field's response in a reduced basis): 4.4 h on 16 vCPUs (Intel Xeon).", "pydefect, finite-size charge corrections, 20 runs: 2 to 3 s each on 4 vCPUs, summing to 45 s.", "Its runs, timed or not, include those on the perfect crystal, and any on an element, but not those behind its hull of competing phases."]}}